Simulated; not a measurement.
{"subject": "Segregation of Hf to the coincidence interface of Mo(110) with Ru(0001)", "series": ["Guests at the coincidence interface of Mo(110) with Ru(0001), in which the guest changes", "Hf at the interfaces of Mo (bcc), in which the other material or the faces that meet changes"], "method": "Plane-wave PAW r²SCAN, at a cutoff of 450 eV, with no spin–orbit coupling, zero-point energy or entropy. The periodic cell has 154 sites and one guest for every 1.05 nm² of the interface, 9.5 Å from its images. Its size is fixed, and its second interface, whose atoms are held, is 13.3 Å away across the Mo. The learned potential PET-MAD proposed forms at the interface from 33 starts. r²SCAN relaxed 7 of those forms, mostly the likeliest to be lowest. The perfect crystal, in a cell of 128 sites, was searched likewise. The starts had the guest both on sites and in holes, and an atom that it replaces goes to the perfect crystal. A guest beside a vacancy wasn't tried, and a large one may lie lower there. Nor was it tried on the sites of the Ru or inside that, where it may lie lower. Relaxations ran to 0.015 eV/Å, looser than the program's default, on 4 k-points with a Gaussian smearing of 0.25 eV. Each energy is a single point on 24 k-points, at a smearing of 0.15 eV, with a search for lower electronic states, extrapolated to no smearing. In those the program solves a few k-points and interpolates to the rest, which isn't its default, and the search's trials take a coarser mesh. The other cells' meshes are about as dense. The other methods are such single points on r²SCAN's lowest structures, scaled to their own volume of Mo: PBEsol (360 eV, lengths × 0.9932) and RPBE (360 eV, lengths × 1.008). Neighbours are an element's atoms up to 1.25 times as far as its nearest. A segregation energy is a form's energy less that of the guest's lowest form in the perfect crystal, so a negative one means that the interface binds it. Whether the guest would dissolve or precipitate isn't tested.", "known_errors": "In our tests on 6 cases at interfaces, twice the area moved the lowest segregation energy by 0.04 eV on average (8% of the mean size, and at most 0.11 eV), and the change in the work of separation by 0.07 eV on average (8% of the mean size, and at most 0.18 eV). Harder searches on other potentials found a form over 0.05 eV lower, in the bulk or at the interface, in none of 20 random cases, and on the faces in 4 of 20. None of those tests had a compound wire or SiO2. ", "lab_check": "Too few measurements could be compared to pass or fail our segregation energies at interfaces. Against the only one, a loosely measured enthalpy at Al's interface with Al₂O₃, r²SCAN bound the guest too weakly, by 57% of the measured size.", "clean_interface": {"method": "r²SCAN", "surface_cells_of_wire_and_partner": [15, 16], "angle_between_their_shortest_lattice_vectors_deg": 24.7, "wire_strain_percent": 0, "partner_principal_strains_percent": [3.0, 0.9], "wire_thickness_A": 13.3, "partner_thickness_A": 8.6, "wire_atoms_in_a_full_layer": 15, "wire_atoms_added_at_the_interface": 0, "wires_outer_layers": [{"atoms": 15, "spacing_from_the_partners_first_layer_A": 2.27}], "pairs_across_the_interface": {"Mo-Ru": {"shortest_A": 2.43, "within_3.6_A": {"pairs_per_nm2": 51.3, "mean_A": 2.94}}}, "work_of_separation_J_m2": 4.95, "work_of_parting_one_layer_within_the_wire_J_m2": 5.99, "found_by": "learned potentials' searches over translations and the number of the wire's atoms, with the lowest forms relaxed in r²SCAN. The orientation and termination were chosen, and the interface was kept sharp."}, "in_the_perfect_crystal": [{"form": "in place of Mo", "r²SCAN": {"site_without_the_guest": {"neighbours": "14 Mo at a mean 2.91 Å", "Voronoi_volume_A3": 15.6}, "guest_to_neighbours_A": {"Mo": [2.78, 2.78, 2.78, 2.78, 2.78, 2.78, 2.78, 2.78, 3.16, 3.16, 3.16, 3.16, 3.16, 3.16]}, "guest_Voronoi_volume_A3": 16.3, "largest_move_of_the_host_A": 0.05, "guest_Bader_charge_e": 1.18}}], "at_the_interface": [{"form": "in place of Mo, 1.1 Å from the plane", "such_places_per_nm2": 1.9, "r²SCAN": {"site_without_the_guest": {"neighbours": "3 Ru at a mean 2.82 Å and 10 Mo at a mean 2.91 Å", "Voronoi_volume_A3": 15.8}, "guest_to_neighbours_A": {"Ru": [2.62, 2.72, 3.14, 3.21], "Mo": [2.78, 2.8, 2.82, 2.85, 2.87, 2.89, 3.11, 3.15, 3.2, 3.23]}, "guest_Voronoi_volume_A3": 16.7, "largest_move_of_the_host_A": 0.09, "guest_Bader_charge_e": 1.35, "segregation_energy_eV": -0.38}}, {"form": "in place of Mo, 1.2 Å from the plane", "such_places_per_nm2": 0.95, "r²SCAN": {"site_without_the_guest": {"neighbours": "3 Ru at a mean 2.78 Å and 10 Mo at a mean 2.89 Å", "Voronoi_volume_A3": 15.6}, "guest_to_neighbours_A": {"Ru": [2.55, 2.93, 2.93], "Mo": [2.78, 2.82, 2.82, 2.83, 2.85, 2.86, 3.03, 3.18, 3.18, 3.19]}, "guest_Voronoi_volume_A3": 16.6, "largest_move_of_the_host_A": 0.14, "guest_Bader_charge_e": 1.33, "segregation_energy_eV": -0.28}}, {"form": "in place of Mo, 1.1 Å from the plane", "such_places_per_nm2": 1.9, "r²SCAN": {"site_without_the_guest": {"neighbours": "1 Ru at a mean 2.43 Å and 10 Mo at a mean 2.90 Å", "Voronoi_volume_A3": 15.9}, "guest_to_neighbours_A": {"Ru": [2.48], "Mo": [2.75, 2.78, 2.84, 2.84, 2.87, 2.9, 3.05, 3.17, 3.23, 3.24]}, "guest_Voronoi_volume_A3": 17.0, "largest_move_of_the_host_A": 0.14, "guest_Bader_charge_e": 1.3, "segregation_energy_eV": -0.27}}, {"form": "in place of Mo, 1.1 Å from the plane", "such_places_per_nm2": 1.9, "r²SCAN": {"site_without_the_guest": {"neighbours": "3 Ru at a mean 2.77 Å and 10 Mo at a mean 2.90 Å", "Voronoi_volume_A3": 15.5}, "guest_to_neighbours_A": {"Ru": [2.61, 2.76, 2.97], "Mo": [2.79, 2.8, 2.82, 2.84, 2.85, 2.86, 3.09, 3.19, 3.2, 3.21]}, "guest_Voronoi_volume_A3": 16.5, "largest_move_of_the_host_A": 0.15, "guest_Bader_charge_e": 1.33, "segregation_energy_eV": -0.26}}, {"form": "in place of Mo, 1.1 Å from the plane (the roomiest site)", "such_places_per_nm2": 0.95, "r²SCAN": {"site_without_the_guest": {"neighbours": "1 Ru at a mean 2.43 Å and 10 Mo at a mean 2.90 Å", "Voronoi_volume_A3": 15.9}, "guest_to_neighbours_A": {"Ru": [2.48], "Mo": [2.77, 2.78, 2.78, 2.88, 2.88, 2.88, 3.03, 3.2, 3.2, 3.26]}, "guest_Voronoi_volume_A3": 16.9, "largest_move_of_the_host_A": 0.13, "guest_Bader_charge_e": 1.29, "segregation_energy_eV": -0.24}}, {"form": "in place of Mo, 1.1 Å from the plane", "such_places_per_nm2": 1.9, "r²SCAN": {"site_without_the_guest": {"neighbours": "2 Ru at a mean 2.72 Å and 10 Mo at a mean 2.90 Å", "Voronoi_volume_A3": 15.7}, "guest_to_neighbours_A": {"Ru": [2.51, 2.92, 3.11], "Mo": [2.75, 2.79, 2.83, 2.85, 2.86, 2.87, 3.08, 3.2, 3.24, 3.25]}, "guest_Voronoi_volume_A3": 16.8, "largest_move_of_the_host_A": 0.16, "guest_Bader_charge_e": 1.31, "segregation_energy_eV": -0.24}}, {"form": "in place of Mo, 1.1 Å from the plane (the tightest site)", "such_places_per_nm2": 1.9, "r²SCAN": {"site_without_the_guest": {"neighbours": "3 Ru at a mean 2.77 Å and 10 Mo at a mean 2.89 Å", "Voronoi_volume_A3": 15.3}, "guest_to_neighbours_A": {"Ru": [2.62, 2.81, 2.87], "Mo": [2.77, 2.77, 2.78, 2.8, 2.8, 2.87, 3.17, 3.2, 3.23, 3.23]}, "guest_Voronoi_volume_A3": 16.3, "largest_move_of_the_host_A": 0.1, "guest_Bader_charge_e": 1.3, "segregation_energy_eV": -0.1}}], "lowest_form": {"segregation_energy_eV": {"r²SCAN": -0.38, "PBEsol": -0.3, "RPBE": -0.32}, "agreement": "The methods agree on the sign. In r²SCAN, PBEsol and RPBE the interface binds the guest. They span 0.08 eV, or 21% of the largest."}, "cohesion": {"method": "The cell is parted between its two materials by 13 Å of vacuum, with a dipole correction, and relaxed. The change in the work of separation is the guest's energy on the faces less that in its lowest form at the interface (Rice and Wang's measure), so a positive one strengthens it and a negative one embrittles it. This is ideal brittle parting, with no plasticity, and it matters only as far as the guest gathers there. r²SCAN relaxed 4 of the potential's forms on the faces. The two materials stay joined at the cell's second interface.", "lab_check": "This sort missed its lab check, of the sign of a guest's effect on adhesion. With the guest in the lowest form that counted on either face, r²SCAN (in some cases r²SCAN+rVV10) had the right sign in 12 of 13 cases where it lowers a measured adhesion, and in 6 of 11 where it raises one (3 of 11 before we found values on oxides' faces unsound, and stopped counting them). With the guest kept on the wire's face those were 9 of 13 and 9 of 11. Most of the measurements are loose, and a bare face can be far more reactive than a real one.", "with_the_guest_on_the_face_of_the_wire": {"form": "in place of Mo, 0.3 Å beyond the outermost plane of the face of Mo", "r²SCAN": {"site_without_the_guest": {"neighbours": "10 Mo at a mean 2.87 Å"}, "guest_to_neighbours_A": {"Mo": [2.83, 2.83, 2.83, 2.83, 2.89, 2.89, 3.16, 3.16, 3.25, 3.25]}, "largest_move_of_the_host_A": 0.09, "guest_Bader_charge_e": 1.05, "change_in_work_function_eV": -0.04, "segregation_energy_eV": -0.69}, "change_in_work_of_separation_eV_per_guest": {"r²SCAN": -0.3, "PBEsol": -0.42, "RPBE": -0.33}, "at_this_coverage": {"r²SCAN": {"J_m2": -0.05, "percent_of_the_clean_work": -0.9}}, "agreement": "The methods agree on the sign. In r²SCAN, PBEsol and RPBE it lowers the work of separation of the interface. They span 0.12 eV, or 29% of the largest."}, "with_the_guest_on_the_face_of_the_other_material": {"form": "added, 1.9 Å beyond the outermost plane of the face of Ru", "r²SCAN": {"guest_to_neighbours_A": {"Ru": [2.48, 2.49, 2.49]}, "largest_move_of_the_host_A": 0.14, "guest_Bader_charge_e": 1.16, "change_in_work_function_eV": -0.87, "segregation_energy_eV": -0.26}, "change_in_work_of_separation_eV_per_guest": {"r²SCAN": 0.12, "PBEsol": 0.05, "RPBE": 0.13}, "at_this_coverage": {"r²SCAN": {"J_m2": 0.02, "percent_of_the_clean_work": 0.4}}, "agreement": "In r²SCAN and RPBE it raises the work of this parting, which isn't the easiest. In PBEsol the value is within 0.05 eV of zero. They span 0.08 eV, or 62% of the largest."}}, "structure": {"about": "The lowest form at the interface, relaxed in r²SCAN, in Å, from the guest outwards. The interface is normal to z.", "cell": [[-5.457, -7.718, 0.0], [11.824, -2.573, 0.0], [-0.055, -0.078, 21.991]], "atoms": "Hf 0.00 0.00 0.00; Ru 0.17 1.37 2.22; Ru -0.13 -1.55 2.23; Mo 0.92 -2.62 -0.09; Mo -0.93 2.64 -0.13; Mo -0.92 -1.27 -2.34; Mo 0.92 1.33 -2.35; Mo 2.86 0.11 -0.11; Mo -2.89 0.01 -0.10; Mo -1.77 -2.55 -0.09; Ru -2.21 0.13 2.22; Mo 1.76 2.61 -0.10; Mo 1.82 -1.25 -2.32; Ru 2.31 -0.49 2.18; Mo -1.82 1.31 -2.33; Ru -2.11 2.84 2.20; Ru 2.75 2.33 2.18; Ru -2.66 -2.64 2.21; Ru 0.80 -0.20 4.30; Mo 3.61 -2.56 -0.09; Ru 2.22 -3.15 2.18; Mo -3.63 2.64 -0.10; Mo 0.01 -3.83 -2.34; Ru 0.30 3.97 2.07; Mo -3.65 -1.26 -2.35; Mo 3.65 1.32 -2.35; Mo 0.00 3.88 -2.35; Mo -0.01 0.03 -4.56; Ru -0.26 -4.17 2.09; Ru -1.42 1.46 4.32; Ru -1.70 -1.34 4.31; Ru 1.11 2.57 4.30; Mo -4.52 -2.52 -0.10; Mo 4.53 2.56 -0.14; Mo -2.73 -3.83 -2.34; Ru 0.64 -2.91 4.32; Mo 2.73 -3.83 -2.33; Mo 4.55 -1.26 -2.33; Mo 0.91 -2.54 -4.56; Mo -4.56 1.32 -2.34; Mo 2.73 0.03 -4.55; Mo -2.74 3.89 -2.35; Ru -4.61 1.64 2.07; Mo -2.74 0.03 -4.56; Mo -0.92 2.60 -4.56; Ru 4.86 0.83 2.19; Ru -4.86 -1.00 2.20; Ru 3.31 0.88 4.27; Mo 5.49 -0.01 -0.10; Mo -5.49 0.01 -0.12; Mo -1.82 -2.54 -4.55; Mo 1.81 2.60 -4.55; Ru 4.75 -1.93 2.14; Ru 3.13 -1.84 4.29; Ru -3.90 0.28 4.29; Ru -1.23 4.18 4.29; Ru -1.87 -4.05 4.27; Mo 3.63 -2.55 -4.56; Mo -3.64 2.60 -4.56; Ru -3.72 2.98 4.33; Ru 0.21 1.26 6.35; Ru -4.20 -2.46 4.33; Ru -0.11 -1.49 6.38; Ru -2.32 0.16 6.39; Ru 2.39 -0.41 6.35; Ru 2.88 -4.57 4.30; Mo -6.37 -1.27 -2.34; Mo 6.37 1.32 -2.34; Mo -4.55 -2.55 -4.56; Mo 4.54 2.60 -4.56; Mo -0.92 -1.25 -6.78; Mo 0.90 1.31 -6.78; Ru 5.63 -0.64 4.28; Mo 5.45 0.03 -4.56; Mo -5.47 0.03 -4.56; Mo 1.81 -1.25 -6.78; Mo -1.83 1.31 -6.79; Ru 2.69 2.36 6.37; Ru -2.13 2.88 6.39; Ru -2.59 -2.64 6.39; Ru 2.22 -3.13 6.38; Ru 0.36 3.97 6.36; Ru 5.84 2.07 4.28; Ru -0.27 -4.19 6.34; Mo -7.25 -2.64 -0.12; Ru -6.40 -0.80 4.29; Mo 7.28 2.66 -0.09; Mo -0.01 -3.83 -6.78; Mo -3.65 -1.26 -6.78; Mo 3.63 1.32 -6.78; Mo -0.01 3.88 -6.78; Ru 7.41 1.79 2.20; Ru -7.39 -2.00 2.23; Ru -4.63 1.70 6.36; Ru -4.82 -1.01 6.38; Ru 4.91 0.78 6.37; Ru 4.70 -1.91 6.34; Mo 2.72 -3.83 -6.78; Mo 4.54 -1.26 -6.78; Mo -4.56 1.31 -6.79; Mo 2.72 3.89 -6.79; Mo -2.74 3.88 -6.78; Ru 0.84 -0.22 8.48; Ru -1.31 1.49 8.44; Ru -1.78 -1.30 8.47; Mo -7.28 -2.55 -4.56; Mo 7.27 2.60 -4.56; Ru 1.16 2.56 8.53; Mo -0.01 0.03 -9.01; Ru 0.67 -2.86 8.60; Ru 3.28 0.84 8.43; Ru 3.10 -1.82 8.48; Ru -3.86 0.25 8.49; Mo 0.90 -2.54 -8.99; Mo 6.36 1.31 -6.78; Mo -6.38 -1.26 -6.79; Mo -2.75 0.02 -9.00; Mo 2.72 0.04 -9.01; Mo -0.93 2.59 -9.01; Mo -1.82 -2.54 -9.00; Ru -1.26 4.19 8.49; Mo 1.80 2.60 -9.01; Ru -1.83 -4.06 8.47; Ru -3.72 2.97 8.57; Ru -4.19 -2.49 8.57; Ru -7.32 -2.09 6.38; Ru 7.41 1.86 6.39; Mo 3.63 -2.54 -9.01; Mo -3.65 2.59 -9.01; Ru 2.96 -4.65 8.47; Ru 5.62 -0.59 8.53; Mo 4.54 2.61 -8.99; Mo -4.57 -2.55 -9.01; Ru 5.83 2.10 8.47; Mo 5.45 0.03 -9.01; Mo -5.48 0.02 -9.01; Ru -6.39 -0.70 8.44; Mo 0.81 1.23 10.74; Mo -0.89 -1.33 10.77; Mo 1.77 -1.30 10.77; Mo -1.97 1.18 10.75; Mo -0.05 3.80 10.75; Mo 3.63 1.33 10.77; Mo -0.09 -3.94 10.77; Mo -3.69 -1.31 10.78; Mo 4.48 -1.36 10.74; Mo 2.63 -3.82 10.77; Mo 2.63 3.82 10.77; Mo -4.64 1.26 10.75; Mo -2.79 3.83 10.78; Mo 7.26 2.61 -9.00; Mo -7.29 -2.55 -9.00; Mo 6.31 1.22 10.77; Mo -6.47 -1.43 10.75"}, "run_times": ["relaxations with the learned potential PET-MAD, which propose the guest's sites, 3 runs (128 to 154 atoms): 180 to 219 s each on 16 vCPUs (AMD EPYC, Intel Xeon).", "r²SCAN relaxation, 13 runs (128 to 154 atoms): 177 to 1,056 s each on 8 vCPUs (AMD EPYC, AMD EPYC 9755, Intel Xeon).", "r²SCAN single point, with a search for lower electronic states, in the DFT code, 9 runs (128 to 154 atoms): 340 to 2,943 s each on 16 vCPUs (AMD EPYC, Intel Xeon, Intel Xeon 6975P-C).", "r²SCAN single point, with a search for lower electronic states, in the DFT code, 3 runs (128 to 155 atoms): 34 to 105 s each on one H100.", "PBEsol stresses of the perfect crystal, for its lattice, in the DFT code (1 atoms): 5 s on 16 vCPUs (AMD EPYC).", "PBEsol single point, with a search for lower electronic states, in the DFT code, 3 runs (128 to 154 atoms): 253 to 720 s each on 16 vCPUs (Intel Xeon, Intel Xeon 6975P-C).", "PBEsol single point, with a search for lower electronic states, in the DFT code (128 atoms): 25 s on one H200.", "RPBE stresses of the perfect crystal, for its lattice, in the DFT code (1 atoms): 4 s on 16 vCPUs (AMD EPYC).", "RPBE single point, with a search for lower electronic states, in the DFT code, 3 runs (128 to 154 atoms): 242 to 1,498 s each on 16 vCPUs (AMD EPYC 9755, Intel Xeon).", "RPBE single point, with a search for lower electronic states, in the DFT code (128 atoms): 15 s on one H200.", "r²SCAN relaxation (154 atoms): 15 s on one H200.", "r²SCAN relaxation, 4 runs (154 to 155 atoms): 424 to 1,299 s each on 16 vCPUs (AMD EPYC, Intel Xeon).", "r²SCAN relaxation (154 atoms): 19 s on one H100.", "r²SCAN single point, with a search for lower electronic states, in the DFT code (154 atoms): 91 s on one H200.", "PBEsol single point, with a search for lower electronic states, in the DFT code, 3 runs (154 to 155 atoms): 35 to 40 s each on one H100.", "RPBE single point, with a search for lower electronic states, in the DFT code, 3 runs (154 to 155 atoms): 38 s each on one H100."]}